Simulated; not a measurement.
{"formula": "Cs2CaH2F2", "space_group": "I4/mmm", "property": "electric field gradients and quadrupole couplings", "method": {"name": "r²SCAN", "program": "dft", "known_error": "In our tests on 74 crystals, 83 quadrupole couplings of various elements lay typically 10% from the measured ones, and within 25% four times in five, though small ones can be far off."}, "notes": ["The gradients are for atoms at rest. Vzz is the tensor's principal value of largest size. A coupling is the size of eQVzz/h, for the isotope's tabulated quadrupole moment Q (Stone, IAEA, INDC(NDS)-0833, 2021).", "Our tests had no ²H.", "The remaining notes are on the crystal's structure and ground state.", "The gap in r²SCAN is typically 20 to 30% too narrow, by our tests."], "structure": {"cell": {"a": 4.535, "c": 15.386}, "sites": [["Cs", "4e", 0, 0, 0.3551], ["Ca", "2a", 0, 0, 0], ["H", "4e", 0, 0, 0.1497], ["F", "4c", 0, 0.5, 0]], "relaxed_in": "r²SCAN", "starting_structure": "a calculated one from the Open Quantum Materials Database"}, "values": {"sites": {"Cs": {"Vzz_1e21_V_per_m2": 0.24, "asymmetry": 0.0, "isotope": "133Cs", "quadrupole_coupling_size_MHz": 0.02, "highest_NQR_line_MHz": 0.004}, "Ca": {"Vzz_1e21_V_per_m2": 0.8, "asymmetry": 0.0, "Vzz_axis": "along c (towards a neighbouring H)", "isotope": "43Ca", "quadrupole_coupling_size_MHz": 0.794, "highest_NQR_line_MHz": 0.17}, "H": {"Vzz_1e21_V_per_m2": 0.17, "asymmetry": 0.0, "isotope": "2H", "quadrupole_coupling_size_MHz": 0.012, "highest_NQR_line_MHz": 0.009}, "F": {"Vzz_1e21_V_per_m2": 1.13, "asymmetry": 0.17}}}, "ground_state": {"method": "r²SCAN", "program": "dft", "energy_above_hull_meV_per_atom": 0, "magnetic_order": "none"}, "run_times": {"this_property": ["r²SCAN single point with electric field gradients (7 atoms, 243 k-points): 7 s on 4 vCPUs (Intel Xeon)."]}}